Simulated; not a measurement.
{"case": "Be in place of Ga at the interface of InAs on GaSb(001)", "method": "The results below are calculated by density functional theory, and not measured. Each follows the name of its functional. The learned potential PET-MAD relaxed 54 starting structures. From its lowest and displacements of the best, r²SCAN in our DFT code (PAW, 500 eV, Gaussian smearing of 0.1 eV) relaxed 12 to 0.02 eV/Å on a shifted 3×3 k-mesh, and gave the listed sites' values on 7×7. The cell keeps the clean superlattice's size. HSE06, also in our DFT code, ran on the whole cell at r²SCAN's structures. Its value is its difference from r²SCAN on 2×2, added to r²SCAN's. Taking that on 2×2 with another shift instead moves the energies and shifts that are given by up to 0.02 eV. Band edges are the bulk crystal's in the same functional, placed in the cell by the potential at its atoms. A site has spin only where a moment is given. Nothing has spin–orbit coupling.", "check_against_measurements": "Eight partition energies, of B, P and As between Si or Ge and SiGe and of Be and Zn at junctions on GaAs and InP, were compared with values worked out from measured concentrations, after scaling to the measured alloy where that differed. r²SCAN had the preferred side right in all eight and missed them by 0.05 eV (root mean square), and HSE06 by 0.07 eV, against 0.12 eV for guessing no preference. Arsenic was tested only against Ge, and the values on Si are means over two ordered alloys, of which that with 25% Ge gave P no preference. No measurement tested the segregation energies to the interface itself, the shifts, the offsets, any interstitial, any other dopant or host, or any other sort of junction.", "numerical_checks": "In 13 cases at such junctions, r²SCAN single points in VASP came within 0.02 eV of our DFT code's for one segregation energy each and any shift, and a finer k-mesh moved those by up to 0.02 eV. A longer search found no lower site for that energy. In eight more, with Li, Na, Cu, Br, Tl, Pb, Sc and Cd, r²SCAN in VASP came within 0.03 eV.", "limits": "This is one ordered interface at 0 K, with one dopant atom in each cell. It has no steps, dislocations, vacancies, clusters or second phases, which can dominate a real sample, and nothing tests whether so much of the dopant would dissolve.", "interface": "Calculated figures here are r²SCAN's, unless another method is named. The cell is a coherent (001) superlattice of 32 Å of GaSb and 29 Å of InAs, in the zinc-blende structure, at r²SCAN's lattice constant of GaSb (a = 6.132 Å). The InAs is stretched by 0.4% in the plane. Both interfaces have In–Sb bonds. In r²SCAN the clean cell has no gap on a k-mesh through Γ, so a small shift of the bands can move charge between the layers. The atoms and the period were relaxed in r²SCAN from the ideal lattice's sites. No intermixed or stepped interface was tried, and there are no dislocations.", "definitions": "The segregation energy is that of the cell with Be on the lowest site found at the interface, less that with it on the lowest found in one side's interior, both in place of Ga. It is negative where the dopant prefers the interface, which reaches from about 5.7 Å under the boundary to 3.2 Å over it. The boundary is the height at which GaSb, below, meets InAs. The energies in sites count from that lowest site at the interface. Every cell is neutral and has one dopant, so in an interior too the dopants form a sheet. Its carriers can pass to the other side, 1 to 2 nm away, so that reference isn't a bulk crystal's at a set Fermi level. The shift is the rise that the dopant gives to the bands of InAs against those of GaSb, from the electrostatic potential at each side's deep atoms, followed along its slope to the boundary. Only one of the cell's two interfaces is doped. An offset is the edge of InAs less that of GaSb. It wasn't tried in place of Sb, In or As or as an interstitial, where it may lie lower.", "warnings": ["There is no value at a lower density, so how far the results are from a lone dopant's is untested."], "dopant_density_in_1e14_per_cm2": 1.33, "segregation_energy_eV": {"from the interior of GaSb": {"r2SCAN": -0.04, "HSE06": -0.04}}, "band_offset_shift_eV": {"r2SCAN": null, "HSE06": null}, "lowest_site_at_the_interface": {"relaxed_in": "r2SCAN", "place": "the second atomic layer of GaSb", "sort": "in place of Ga", "height_over_the_boundary_A": -2.4, "neighbours": "4 Sb at 2.47 to 2.49 Å", "replaces_atom": 77}, "band_offsets_eV": {"r2SCAN": {"clean": {"valence": -0.4, "conduction": -0.77}}, "HSE06": {"clean": {"valence": -0.42, "conduction": -0.87}}}, "sites": [{"relaxed_in": "r2SCAN", "place": "the interior of GaSb", "sort": "in place of Ga", "height_over_the_boundary_A": -17.7, "neighbours": "4 Sb at 2.48 Å", "replaces_atom": 37, "counts_as_the_interface": false, "energy_eV": {"r2SCAN": 0.04, "HSE06": 0.04}}, {"relaxed_in": "r2SCAN", "place": "the eighth atomic layer of GaSb", "sort": "in place of Ga", "height_over_the_boundary_A": -11.6, "neighbours": "4 Sb at 2.48 Å", "replaces_atom": 53, "counts_as_the_interface": false, "energy_eV": {"r2SCAN": 0.04}}, {"relaxed_in": "r2SCAN", "place": "the fourth atomic layer of GaSb", "sort": "in place of Ga", "height_over_the_boundary_A": -5.5, "neighbours": "4 Sb at 2.48 to 2.49 Å", "replaces_atom": 69, "counts_as_the_interface": true, "energy_eV": {"r2SCAN": 0.03, "HSE06": 0.02}, "band_offset_shift_eV": {"r2SCAN": null, "HSE06": null}}, {"relaxed_in": "r2SCAN", "place": "the second atomic layer of GaSb", "sort": "in place of Ga", "height_over_the_boundary_A": -2.4, "neighbours": "4 Sb at 2.47 to 2.49 Å", "replaces_atom": 77, "counts_as_the_interface": true, "energy_eV": {"r2SCAN": 0.0, "HSE06": 0.0}, "band_offset_shift_eV": {"r2SCAN": null, "HSE06": null}}], "change_in_an_electrons_potential_energy": {"about": "In r²SCAN, with the dopant on that lowest site: the median over the other atoms in slices of 4 Å, against the deep atoms of GaSb.", "height_over_the_boundary_A": [-30, -26, -22, -18, -14, -10, -6, -2, 2, 6, 10, 14, 18, 22, 26, 28], "eV": [-0.05, -0.05, -0.05, -0.02, 0.01, 0.06, 0.18, 0.27, 0.18, 0.14, 0.11, 0.08, 0.05, 0.01, -0.02, -0.03]}, "why_null": ["For r²SCAN's shift, HSE06's shift and a shift in sites: the doped cell has a partly filled band or bent bands, so that the shift depends on where it's read."], "structures": {"about": "Cartesian positions in Å, both relaxed in r²SCAN. The doped one has the lowest site at the interface, and began from PET-MAD's relaxed structure. Atoms count from 1.", "cell": [[8.672, 0.0, 0.0], [0.0, 8.672, 0.0], [0.0, 0.0, 61.5355]], "boundary_z": 32.34, "clean": ["Sb -0.001 2.169 0.822", "Sb -0.002 6.504 0.822", "Sb 4.335 2.169 0.822", "Sb 4.335 6.505 0.823", "Ga -0.002 0.000 2.342", "Ga -0.001 4.337 2.342", "Ga 4.335 0.001 2.343", "Ga 4.334 4.337 2.342", "Sb 2.166 0.001 3.878", "Sb 2.167 4.337 3.879", "Sb 6.503 0.001 3.879", "Sb 6.503 4.337 3.878", "Ga 2.166 2.169 5.411", "Ga 2.167 6.505 5.411", "Ga 6.503 2.169 5.411", "Ga 6.502 6.505 5.411", "Sb -0.001 2.169 6.945", "Sb -0.001 6.505 6.944", "Sb 4.335 2.169 6.944", "Sb 4.335 6.505 6.945", "Ga -0.001 0.001 8.478", "Ga -0.001 4.337 8.478", "Ga 4.335 0.001 8.478", "Ga 4.335 4.337 8.478", "Sb 2.167 0.001 10.011", "Sb 2.167 4.337 10.012", "Sb 6.503 0.001 10.012", "Sb 6.503 4.337 10.011", "Ga 2.167 2.169 11.545", "Ga 2.167 6.505 11.545", "Ga 6.503 2.169 11.545", "Ga 6.503 6.505 11.545", "Sb -0.001 2.169 13.078", "Sb -0.001 6.505 13.078", "Sb 4.335 2.169 13.078", "Sb 4.335 6.505 13.078", "Ga -0.001 0.001 14.612", "Ga -0.001 4.337 14.612", "Ga 4.335 0.001 14.612", "Ga 4.335 4.337 14.612", "Sb 2.167 0.001 16.145", "Sb 2.167 4.337 16.145", "Sb 6.503 0.001 16.145", "Sb 6.503 4.336 16.145", "Ga 2.167 2.169 17.678", "Ga 2.167 6.505 17.678", "Ga 6.503 2.168 17.679", "Ga 6.503 6.504 17.678", "Sb 0.000 2.168 19.212", "Sb -0.001 6.504 19.212", "Sb 4.335 2.168 19.212", "Sb 4.335 6.504 19.212", "Ga 0.000 0.000 20.745", "Ga 0.000 4.336 20.745", "Ga 4.336 0.000 20.745", "Ga 4.336 4.336 20.745", "Sb 2.168 0.000 22.279", "Sb 2.168 4.336 22.279", "Sb 6.504 0.000 22.279", "Sb 6.504 4.336 22.279", "Ga 2.168 2.168 23.812", "Ga 2.168 6.504 23.812", "Ga 6.504 2.168 23.812", "Ga 6.504 6.504 23.812", "Sb 0.000 2.168 25.345", "Sb 0.000 6.504 25.345", "Sb 4.336 2.168 25.345", "Sb 4.336 6.504 25.345", "Ga 0.000 0.000 26.879", "Ga 0.000 4.336 26.879", "Ga 4.336 0.000 26.879", "Ga 4.336 4.336 26.879", "Sb 2.168 0.000 28.411", "Sb 2.168 4.336 28.412", "Sb 6.504 0.000 28.412", "Sb 6.504 4.336 28.412", "Ga 2.168 2.168 29.947", "Ga 2.168 6.504 29.948", "Ga 6.504 2.168 29.948", "Ga 6.504 6.504 29.948", "Sb 0.000 2.168 31.468", "Sb 0.000 6.504 31.467", "Sb 4.336 2.168 31.467", "Sb 4.336 6.504 31.468", "In 0.000 0.000 33.227", "In 0.000 4.336 33.226", "In 4.336 0.000 33.226", "In 4.335 4.336 33.227", "As 2.168 0.000 34.748", "As 2.167 4.336 34.749", "As 6.504 0.000 34.748", "As 6.504 4.336 34.748", "In 2.168 2.168 36.273", "In 2.168 6.504 36.273", "In 6.504 2.168 36.272", "In 6.503 6.504 36.273", "As -0.001 2.168 37.792", "As 0.000 6.504 37.792", "As 4.336 2.167 37.792", "As 4.336 6.504 37.792", "In 0.000 0.000 39.313", "In -0.001 4.336 39.313", "In 4.336 0.000 39.313", "In 4.336 4.335 39.313", "As 2.168 0.000 40.833", "As 2.168 4.335 40.833", "As 6.504 0.000 40.833", "As 6.503 4.336 40.833", "In 2.168 2.168 42.353", "In 2.168 6.503 42.353", "In 6.504 2.168 42.353", "In 6.504 6.504 42.353", "As 0.000 2.167 43.873", "As 0.000 6.503 43.873", "As 4.336 2.168 43.873", "As 4.336 6.504 43.873", "In 0.000 -0.001 45.393", "In 0.000 4.335 45.392", "In 4.336 0.000 45.393", "In 4.336 4.336 45.393", "As 2.168 0.000 46.912", "As 2.168 4.336 46.913", "As 6.504 0.000 46.913", "As 6.504 4.335 46.912", "In 2.168 2.168 48.432", "In 2.168 6.504 48.433", "In 6.504 2.168 48.433", "In 6.504 6.503 48.432", "As 0.000 2.167 49.952", "As -0.001 6.504 49.952", "As 4.336 2.168 49.952", "As 4.336 6.504 49.953", "In 0.000 -0.001 51.473", "In 0.000 4.336 51.472", "In 4.336 0.000 51.472", "In 4.335 4.336 51.473", "As 2.168 0.000 52.992", "As 2.167 4.336 52.993", "As 6.503 0.000 52.992", "As 6.504 4.336 52.992", "In 2.167 2.167 54.512", "In 2.168 6.504 54.512", "In 6.504 2.168 54.512", "In 6.503 6.504 54.512", "As -0.001 2.168 56.033", "As -0.001 6.504 56.033", "As 4.335 2.168 56.033", "As 4.335 6.504 56.033", "In -0.001 -0.001 57.552", "In -0.001 4.336 57.552", "In 4.335 0.000 57.552", "In 4.334 4.336 57.552", "As 2.167 0.000 59.077", "As 2.167 4.336 59.078", "As 6.503 0.000 59.077", "As 6.503 4.336 59.076", "In 2.167 2.168 60.599", "In 2.167 6.504 60.599", "In 6.503 2.168 60.599", "In 6.502 6.503 60.598"], "doped": ["Sb 0.002 2.181 0.829", "Sb 0.002 6.516 0.829", "Sb 4.338 2.181 0.829", "Sb 4.338 6.517 0.829", "Ga 0.002 0.013 2.351", "Ga 0.002 4.349 2.351", "Ga 4.338 0.013 2.351", "Ga 4.338 4.349 2.351", "Sb 2.170 0.012 3.892", "Sb 2.170 4.348 3.892", "Sb 6.506 0.012 3.892", "Sb 6.506 4.348 3.892", "Ga 2.170 2.180 5.427", "Ga 2.170 6.516 5.427", "Ga 6.506 2.180 5.427", "Ga 6.506 6.516 5.427", "Sb 0.002 2.180 6.965", "Sb 0.002 6.516 6.965", "Sb 4.338 2.180 6.965", "Sb 4.338 6.516 6.965", "Ga 0.002 0.012 8.501", "Ga 0.002 4.348 8.501", "Ga 4.339 0.012 8.501", "Ga 4.339 4.349 8.501", "Sb 2.170 0.012 10.038", "Sb 2.170 4.349 10.038", "Sb 6.506 0.012 10.039", "Sb 6.506 4.349 10.039", "Ga 2.171 2.180 11.574", "Ga 2.171 6.516 11.575", "Ga 6.507 2.180 11.575", "Ga 6.507 6.516 11.576", "Sb 0.003 2.181 13.112", "Sb 0.003 6.517 13.113", "Sb 4.338 2.181 13.112", "Sb 4.338 6.517 13.113", "Ga 0.004 0.013 14.649", "Ga 0.004 4.348 14.649", "Ga 4.338 0.013 14.649", "Ga 4.338 4.348 14.649", "Sb 2.171 0.014 16.188", "Sb 2.171 4.347 16.188", "Sb 6.507 0.014 16.186", "Sb 6.507 4.348 16.186", "Ga 2.171 2.181 17.730", "Ga 2.171 6.517 17.724", "Ga 6.507 2.181 17.724", "Ga 6.507 6.517 17.722", "Sb 0.001 2.181 19.264", "Sb 0.002 6.517 19.259", "Sb 4.342 2.181 19.264", "Sb 4.340 6.517 19.259", "Ga 0.001 0.010 20.800", "Ga 0.001 4.352 20.800", "Ga 4.342 0.010 20.800", "Ga 4.342 4.352 20.800", "Sb 2.172 0.012 22.328", "Sb 2.171 4.351 22.328", "Sb 6.508 0.006 22.339", "Sb 6.508 4.356 22.339", "Ga 2.171 2.181 23.864", "Ga 2.171 6.517 23.868", "Ga 6.507 2.181 23.866", "Ga 6.508 6.517 23.895", "Sb 0.004 2.182 25.389", "Sb 0.017 6.518 25.411", "Sb 4.338 2.182 25.389", "Sb 4.327 6.518 25.411", "Ga 0.045 0.020 26.944", "Ga 0.045 4.343 26.944", "Ga 4.299 0.021 26.943", "Ga 4.299 4.343 26.943", "Sb 2.172 0.135 28.512", "Sb 2.172 4.228 28.511", "Sb 6.507 0.031 28.416", "Sb 6.508 4.333 28.416", "Be 2.172 2.182 29.932", "Ga 2.171 6.518 29.882", "Ga 6.509 2.182 30.007", "Ga 6.506 6.518 29.938", "Sb 0.134 2.181 31.325", "Sb 0.015 6.517 31.432", "Sb 4.211 2.181 31.324", "Sb 4.326 6.517 31.433", "In 0.008 0.064 33.153", "In 0.007 4.298 33.154", "In 4.335 0.065 33.154", "In 4.334 4.297 33.154", "As 2.171 0.016 34.691", "As 2.171 4.346 34.691", "As 6.507 0.028 34.673", "As 6.507 4.335 34.674", "In 2.171 2.181 36.220", "In 2.171 6.517 36.214", "In 6.508 2.182 36.221", "In 6.507 6.518 36.188", "As 0.003 2.181 37.745", "As -0.004 6.516 37.730", "As 4.340 2.181 37.744", "As 4.346 6.517 37.730", "In 0.001 0.009 39.258", "In 0.000 4.353 39.260", "In 4.341 0.009 39.259", "In 4.341 4.352 39.258", "As 2.171 0.009 40.783", "As 2.171 4.352 40.783", "As 6.507 0.012 40.789", "As 6.506 4.351 40.789", "In 2.172 2.181 42.301", "In 2.170 6.517 42.308", "In 6.508 2.181 42.307", "In 6.506 6.517 42.310", "As 0.005 2.181 43.832", "As 0.003 6.517 43.835", "As 4.338 2.181 43.832", "As 4.338 6.517 43.835", "In 0.004 0.014 45.354", "In 0.003 4.348 45.354", "In 4.338 0.014 45.355", "In 4.338 4.348 45.354", "As 2.171 0.013 46.881", "As 2.171 4.349 46.881", "As 6.507 0.014 46.880", "As 6.506 4.349 46.880", "In 2.171 2.181 48.403", "In 2.170 6.517 48.402", "In 6.507 2.181 48.402", "In 6.506 6.517 48.401", "As 0.003 2.181 49.928", "As 0.002 6.517 49.928", "As 4.339 2.181 49.928", "As 4.338 6.517 49.928", "In 0.002 0.013 51.449", "In 0.002 4.349 51.450", "In 4.339 0.013 51.449", "In 4.338 4.349 51.449", "As 2.170 0.013 52.975", "As 2.170 4.349 52.975", "As 6.506 0.013 52.976", "As 6.506 4.349 52.976", "In 2.170 2.181 54.497", "In 2.169 6.517 54.497", "In 6.506 2.181 54.497", "In 6.505 6.517 54.497", "As 0.002 2.181 56.024", "As 0.002 6.517 56.024", "As 4.338 2.181 56.024", "As 4.337 6.517 56.024", "In 0.002 0.013 57.545", "In 0.002 4.349 57.545", "In 4.338 0.013 57.545", "In 4.338 4.349 57.545", "As 2.170 0.013 59.076", "As 2.170 4.349 59.076", "As 6.506 0.013 59.076", "As 6.506 4.349 59.076", "In 2.170 2.181 60.600", "In 2.170 6.517 60.600", "In 6.506 2.181 60.600", "In 6.506 6.517 60.600"]}, "run_times": ["r²SCAN relaxation in our DFT code, 13 runs (160 atoms): 384 to 1,278 s each on 16 vCPUs (AMD EPYC, Intel Xeon).", "search of the dopant's sites with the learned potential PET-MAD (160 atoms): 128 s on 16 vCPUs (AMD EPYC).", "r²SCAN single point in our DFT code, 4 runs (160 atoms): 310 to 582 s each on 32 vCPUs (AMD EPYC).", "r²SCAN single point in our DFT code, 5 runs (160 atoms): 443 to 1,090 s each on 60 vCPUs (AMD EPYC, Intel Xeon).", "HSE06 single point in our DFT code, 8 runs (160 atoms): 149 to 508 s each on 60 vCPUs (AMD EPYC, Intel Xeon).", "r²SCAN single point in our DFT code, 8 runs (160 atoms): 92 to 141 s each on 16 vCPUs (AMD EPYC).", "r²SCAN band edges of a bulk crystal in our DFT code, 4 runs (2 atoms): 5 to 9 s each on 16 vCPUs (AMD EPYC).", "HSE06 band edges of a bulk crystal in our DFT code, 2 runs (2 atoms): 11 to 12 s each on 16 vCPUs (AMD EPYC)."]}